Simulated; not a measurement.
{"formula": "NbN", "space_group": "P6_3/mmc", "property": "shifts of the vibrations at Γ with pressure", "method": {"name": "harmonic modes at Γ, from force constants by perturbation theory in r²SCAN, in cells with 2% less and more volume, with the shape and atoms relaxed", "program": "The DFT code, with our own scripts for the modes and their slopes", "known_error": "In our only test on a metal, Sb, the slope was nearly twice the measured one, while in 14 insulators without moments, half of 62 measured slopes, all under 10 cm⁻¹ per GPa, were met within 0.4."}, "notes": ["A Grüneisen parameter is −d ln ν/d ln V, and a slope is that times the frequency over the bulk modulus, both at zero pressure and 0 K.", "In our tests, two codes' Grüneisen parameters differed by up to 0.15 for lines above 170 cm⁻¹, and mostly by up to 0.4 for those from 90 to 150, and none under 90 was compared. For a line near 90 cm⁻¹ that pressure softens fast, they were −5.9 and −4.4.", "In our tests on 20 non-magnetic metals in r²SCAN, 1.5 times the k-points along each axis changed the highest line's Grüneisen parameter by 3% or less in 18, and by 10 and 14% in the other two.", "The k-points can move a metal's low modes far: in our tests a denser mesh raised one by half in one metal, and made a large imaginary one real in another."], "caution": "Some of these results are doubtful; see the notes after them.", "structure": {"cell": {"a": 3.047, "c": 10.811}, "sites": [["Nb", "4f", "1/3", "2/3", 0.6203], ["N", "2a", 0, 0, 0], ["N", "2c", "1/3", "2/3", 0.25]], "relaxed_in": "r²SCAN", "starting_structure": "a calculated one from the Materials Project"}, "values": {"highest_mode_slope_cm-1_per_GPa": 2.6, "highest_mode_gruneisen_parameter": 1.53, "least_gruneisen_parameter_of_modes_from_50_cm-1": 1.53, "modes": [{"frequency_cm-1": 119, "symmetry": "E2g", "allowed_in": "Raman", "gruneisen_parameter": 2.7, "slope_cm-1_per_GPa": 1.0, "kinetic_energy_and_motion": "Nb 96%"}, {"frequency_cm-1": 122, "symmetry": "E2u", "allowed_in": "neither Raman nor infrared", "gruneisen_parameter": 2.3, "slope_cm-1_per_GPa": 0.9, "kinetic_energy_and_motion": "Nb 95%"}, {"frequency_cm-1": 161, "symmetry": "B1g", "allowed_in": "neither Raman nor infrared", "gruneisen_parameter": 3.1, "slope_cm-1_per_GPa": 1.6, "kinetic_energy_and_motion": "Nb 93%"}, {"frequency_cm-1": 176, "symmetry": "E1g", "allowed_in": "Raman", "gruneisen_parameter": 1.99, "slope_cm-1_per_GPa": 1.1, "kinetic_energy_and_motion": "Nb 100%"}, {"frequency_cm-1": 212, "symmetry": "B2u", "allowed_in": "neither Raman nor infrared", "gruneisen_parameter": 2.51, "slope_cm-1_per_GPa": 1.7, "kinetic_energy_and_motion": "Nb 93%"}, {"frequency_cm-1": 290, "symmetry": "A1g", "allowed_in": "Raman", "gruneisen_parameter": 2.15, "slope_cm-1_per_GPa": 2.0, "kinetic_energy_and_motion": "Nb 100%"}, {"frequency_cm-1": 394, "symmetry": "A2u", "allowed_in": "infrared", "gruneisen_parameter": 3.44, "slope_cm-1_per_GPa": 4.3, "kinetic_energy_and_motion": "N 91%; stretches Nb–N"}, {"frequency_cm-1": 420, "symmetry": "E1u", "allowed_in": "infrared", "gruneisen_parameter": 2.15, "slope_cm-1_per_GPa": 2.9, "kinetic_energy_and_motion": "N 91%; stretches Nb–N"}, {"frequency_cm-1": 434, "symmetry": "E2g", "allowed_in": "Raman", "gruneisen_parameter": 1.74, "slope_cm-1_per_GPa": 2.4, "kinetic_energy_and_motion": "N 96%; stretches Nb–N"}, {"frequency_cm-1": 456, "symmetry": "B1g", "allowed_in": "neither Raman nor infrared", "gruneisen_parameter": 2.56, "slope_cm-1_per_GPa": 3.7, "kinetic_energy_and_motion": "N 93%; stretches Nb–N"}, {"frequency_cm-1": 494, "symmetry": "E2u", "allowed_in": "neither Raman nor infrared", "gruneisen_parameter": 1.63, "slope_cm-1_per_GPa": 2.6, "kinetic_energy_and_motion": "N 95%; stretches Nb–N"}, {"frequency_cm-1": 501, "symmetry": "A2u", "allowed_in": "infrared", "gruneisen_parameter": 2.38, "slope_cm-1_per_GPa": 3.8, "kinetic_energy_and_motion": "N 96%; stretches Nb–N"}, {"frequency_cm-1": 527, "symmetry": "B2u", "allowed_in": "neither Raman nor infrared", "gruneisen_parameter": 2.37, "slope_cm-1_per_GPa": 4.0, "kinetic_energy_and_motion": "N 93%; stretches Nb–N"}, {"frequency_cm-1": 533, "symmetry": "E1u", "allowed_in": "infrared", "gruneisen_parameter": 1.53, "slope_cm-1_per_GPa": 2.6, "kinetic_energy_and_motion": "N 96%; stretches Nb–N"}], "bulk_modulus_GPa": 312, "percent_change_of_axes_for_1_percent_of_volume": {"a": 0.45, "c": 0.11}}, "measured": ["Measured on NbN (hexagonal epsilon-NbN, P63/mmc): bulk modulus 360 GPa (powder, synchrotron XRD in diamond-anvil cell).", "Measured on NbN (hexagonal epsilon-NbN, P63/mmc): bulk modulus 373.3 GPa (ceramic, 300 K, ultrasonic interferometry)."], "ground_state": {"method": "r²SCAN", "program": "dft", "energy_above_hull_meV_per_atom": 246, "magnetic_order": "none"}, "notes_on_the_results": {"notes": ["If it's really a metal, free electrons largely hide the infrared lines.", "Its harmonic spectrum, by frozen waves, has a mode of 203i cm⁻¹ at L, so the crystal may distort at 0 K, and all of this is for the undistorted structure.", "The remaining notes are on the crystal's structure and ground state.", "The crystal lies 246 meV per atom above another structure of this formula, one built by analogy with a form of TaN, in space group P-62m.", "Another structure of this formula, one from the Materials Project in space group P-6m2, lies 240 meV per atom below the crystal."]}, "run_times": {"this_property": ["r²SCAN relaxation in a fixed cell, 7 runs (8 atoms, 1,280 k-points): from 4 s (1 step) to 10 s (3 steps) on 16 vCPUs, summing to 51 s.", "r²SCAN DFPT Γ-point phonons with their ground state, 3 runs (8 atoms, 1,280 k-points): 87 s to 2.6 min each on 16 vCPUs, summing to 5.8 min.", "Together these used 1.8 vCPU-hours."]}}